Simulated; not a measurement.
{"formula": "La2RuAuC", "space_group": "P4/mmm", "property": "Mössbauer parameters", "of": {"nucleus": "197Au"}, "method": {"name": "r²SCAN", "program": "dft", "known_error": "Those of linear gold(I) were 11 to 38% too small, and those of square-planar gold(III) up to 1.9 mm/s off, most of all where the measured one is near zero."}, "notes": ["Spin–orbit coupling is left out, which can move the gradients at and beside Au. In our tests it moved some heavy elements' by next to nothing, and Bi's in Bi₂Se₃ by over half.", "The line was fitted to shifts from −1.47 to +2.45 mm/s, so one outside that range may be further off."], "caution": "Some of these results are doubtful; see the notes after them.", "values": {"sites": {"Au": {"isomer_shift_mm_per_s": null, "quadrupole_splitting_mm_per_s": 0.07}}}, "structure": {"cell": {"a": 5.342, "c": 3.885}, "sites": [["La", "2e", 0, 0.5, 0.5], ["Ru", "1a", 0, 0, 0], ["Au", "1c", 0.5, 0.5, 0], ["C", "1b", 0, 0, 0.5]], "relaxed_in": "r²SCAN", "starting_structure": "a calculated one from the Alexandria database"}, "ground_state": {"method": "r²SCAN", "program": "dft", "energy_above_hull_meV_per_atom": 27, "magnetic_order": "none"}, "notes_on_the_results": {"notes": ["The parameters are for atoms at rest. Velocities are for the γ ray of 77.3 keV. The splitting has the sign of eQVzz, for the ground level's tabulated quadrupole moment Q of +547 mb (Stone, IAEA, INDC(NDS)-0833, 2021).", "At Au the isomer shift comes out as +6.66 mm/s.", "At Au, a coarser mesh of k-points changes the quadrupole splitting by 0.03 mm/s.", "So its gradient, in 10²¹ V/m², isn't given as a value: Vzz = +0.69 along c and η = 0.", "By Löwdin's projections in the DFT code, Au's d orbitals hold 9.65 electrons, and dxy + dx²−y² − (dxz + dyz)/2 − dz² is +0.02, with z along the axis of Vzz. These counts move charge from anions to cations, so they compare only between sites with like neighbours, and to about 0.03 electron. A positive imbalance makes Vzz more positive, but uneven p orbitals, which aren't counted, often outweigh it.", "The isomer shift is against a source in Pt, from the density at the nucleus by a straight line that is fitted to the measured shifts of 12 sites. It misses those by nearly a fifth of their range, so the shift isn't given as a value."]}, "run_times": {"this_property": ["r²SCAN single point with electric field gradients (5 atoms, 3,388 k-points): 58 s on 4 vCPUs (Intel Xeon).", "r²SCAN single point with electric field gradients on a coarser k-mesh as a check (5 atoms, 1,584 k-points): 17 s on 4 vCPUs (Intel Xeon).", "r²SCAN single point (5 atoms, 784 k-points): 13 s on 4 vCPUs (AMD EPYC).", "Together these used 5.9 vCPU-minutes."]}}